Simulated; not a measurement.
{"formula": "AuAl2", "space_group": "Fm-3m", "property": "lattice thermal conductivity", "of": {"temperature_K": 600}, "method": {"name": "the phonons' Boltzmann equation with three-phonon, four-phonon and isotope scattering but none by electrons, and wave-like tunnelling between branches, on forces from r²SCAN", "program": "The DFT code, phono3py 4.13 and FourPhonon 1.3, with our own scripts for the force constants", "known_error": "In our test on six metals, against the lattice's part in published calculations that have the electrons' scattering, three came within 15% and three were about 2 to 4 times too high, and four carbides and nitrides that we checked for their high values were 4 to 9 times too high."}, "notes": ["The conductivity is a mean over directions, for the perfect lattice as it is at 0 K, whether or not that survives to this temperature.", "The force constants were fitted to the forces in 70 randomly displaced supercells, without the long-range forces of Born charges, which need a gap.", "In r²SCAN the crystal has no gap, or one of under 0.1 eV. Heat that electrons carry, which is most of a good metal's, is left out, and so is their scattering of phonons. In our test, InAs, InSb and black phosphorus, whose calculated gaps are under 0.1 eV, came within 13% of their measured conductivities. Cu, TiC and θ-TaN came within 15% of the lattice's part in published calculations that have that scattering, but W was 4 times as high. Al was about 2 to 3.5 times as high as published even without it.", "The strongest bonds set the cubic forces' share, which says little of a loosely held atom.", "The carriers' medians are weighted by the heat that each mode carries, and that of the free path needn't be the product of the other two. These medians follow whichever modes still carry the heat, so more scattering can raise them.", "Branches are counted from the lowest at each wavevector.", "The phonons' mesh has 4,913 wavevectors, and a listed mode's share of the heat is that of all its equivalent wavevectors together. The modes nearest Γ also stand for the longer waves that the mesh misses, so their shares, and those of the lowest frequencies, depend on the mesh. The four-phonon rates are sampled at random, so the lifetime and share of a mode that is scattered mostly that way can be far off.", "Tunnelling between branches is in the conductivity, and is left out of the shares of the heat and of the medians. Tunnelling isn't calculated again for any figure in grains, with one isotope or without four-phonon scattering.", "The grains' walls are taken to scatter every phonon.", "The heat capacity and the diffusivity too are the vibrations' alone.", "The supercells' electrons are smeared by 0.2 eV, which weakens any anomaly that comes from the Fermi surface.", "Wavevectors q are in the reciprocal axes of the conventional cell.", "The values leave out spin–orbit coupling."], "caution": "Some of these results are doubtful; see the notes after them.", "structure": {"cell": {"a": 6.01}, "sites": [["Au", "4a", 0, 0, 0], ["Al", "8c", 0.25, 0.25, 0.25]], "relaxed_in": "r²SCAN", "starting_structure": "a measured one from the Crystallography Open Database"}, "values": {"conductivity_W_per_m_K": 11, "isotopically_pure_conductivity_W_per_m_K": 11, "conductivity_in_100_nm_grains_W_per_m_K": 7.1, "lattice_thermal_diffusivity_mm2_per_s": 4.7, "isochoric_heat_capacity_MJ_per_m3_K": 2.24, "heat_carriers": {"median_free_path_nm": 30, "median_speed_km_per_s": 2.1, "median_lifetime_ps": 16, "percent_of_heat_capacity_that_carries_half_the_heat": 3.4}, "frequency_below_which_heat_is_carried_cm-1": {"50%": 71, "90%": 243}, "percent_of_heat_by_frequency_cm-1": {"0 to 50": 31, "50 to 100": 51, "100 to 150": 5, "150 to 200": 0, "200 to 250": 4, "250 to 300": 8}, "percent_of_heat_by_branch": {"1": 22, "2": 32, "3": 33, "4": 1, "5": 1, "6": 5, "7 to 9": 5}, "modes_that_carry_the_most_heat": [{"branch": 3, "at": "q = (1/17, 1/17, 1/17)", "equivalent_wavevectors": 8, "frequency_cm-1": 28, "speed_km_per_s": 4.8, "lifetime_ps": 99, "percent_of_heat": 5.0}, {"branch": 3, "at": "q = (3/17, 1/17, 1/17)", "equivalent_wavevectors": 24, "frequency_cm-1": 49, "speed_km_per_s": 4.2, "lifetime_ps": 39, "percent_of_heat": 3.3}, {"branch": 3, "at": "q = (2/17, 2/17, 0)", "equivalent_wavevectors": 12, "frequency_cm-1": 43, "speed_km_per_s": 4.4, "lifetime_ps": 42, "percent_of_heat": 2.1}, {"branch": 3, "at": "q = (2/17, 0, 0)", "equivalent_wavevectors": 6, "frequency_cm-1": 28, "speed_km_per_s": 4.3, "lifetime_ps": 62, "percent_of_heat": 1.7}, {"branch": 3, "at": "q = (4/17, 2/17, 0)", "equivalent_wavevectors": 24, "frequency_cm-1": 64, "speed_km_per_s": 3.7, "lifetime_ps": 28, "percent_of_heat": 1.7}, {"branch": 3, "at": "q = (3/17, 3/17, 1/17)", "equivalent_wavevectors": 24, "frequency_cm-1": 64, "speed_km_per_s": 3.8, "lifetime_ps": 25, "percent_of_heat": 1.6}, {"branch": 3, "at": "q = (5/17, 3/17, 1/17)", "equivalent_wavevectors": 48, "frequency_cm-1": 81, "speed_km_per_s": 3.0, "lifetime_ps": 20, "percent_of_heat": 1.6}, {"branch": 2, "at": "q = (3/17, 1/17, 1/17)", "equivalent_wavevectors": 24, "frequency_cm-1": 27, "speed_km_per_s": 2.5, "lifetime_ps": 46, "percent_of_heat": 1.4}], "heat_capacity_weighted_anharmonic_linewidth_percent_of_frequency": 1.4, "cubic_forces_at_classical_thermal_displacements_percent_of_harmonic": 28, "four_phonon_percent_of_heat_carrying_phonons_scattering": 26, "tunnelling_percent_of_conductivity": 2}, "ground_state": {"method": "r²SCAN", "program": "dft", "energy_above_hull_meV_per_atom": 0, "magnetic_order": "none"}, "notes_on_the_results": {"notes": ["Its phonons live so long that scattering by electrons, which is left out, may well dominate. So the conductivity may be several times too high, and fall too fast with temperature.", "The conductivity would be 45% higher without four-phonon scattering, and 2% lower in the relaxation-time approximation.", "Our own correction for the longest sound waves, which phono3py's mesh samples poorly, gives 6% of the conductivity.", "A separate calculation of its harmonic spectrum, by frozen waves, found no imaginary mode at its own wavevectors."]}, "run_times": {"this_property": ["Drawing of randomly displaced supercells: 1 s on 4 vCPUs (Intel Xeon).", "r²SCAN single point, 70 runs: from 6 s (18 atoms, 72 k-points) to 52 s (30 atoms, 80 k-points) on 16 vCPUs, summing to 19 min.", "r²SCAN single point, 4 runs (18 atoms, 48 k-points): 20 to 21 s each on 4 vCPUs (Intel Xeon), summing to 81 s.", "phono3py and FourPhonon, phonon Boltzmann transport with three-phonon scattering and randomly sampled four-phonon processes, after a fit of force constants to given forces (3 atoms, 4,913 three-phonon q-points): 91 s on 16 vCPUs (AMD EPYC).", "Together these used 5.6 vCPU-hours."]}}